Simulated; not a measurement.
{"formula": "Cu2ZnGeSe4", "space_group": "I-42m", "property": "point defect", "of": {"defect": "Se vacancy"}, "method": {"name": "r²SCAN supercell at one k-point, searched from several starting structures in PBEsol, corrected for its size, and set against HSE06's band edges, with the energies of the states that are stable or nearly so from a larger supercell of 128 atoms", "program": "VASP 6.6.1, with our DFT code for the band edges and the permittivity, and pydefect 0.10.1 for the correction", "known_error": "Seven anion vacancies' levels were 0.6 eV from measured ones on average; formation energies were 0.5 eV off for Schottky and Frenkel pairs, nearly all in halides, and a like calculation of neutral oxygen vacancies was 0.8 eV off; those tests had no larger supercell and no host whose gap r²SCAN closes."}, "notes": ["The remaining notes are on the crystal's structure and ground state.", "Another structure of this formula, one from our own calculations in space group I-4, lies 5 meV per atom below the crystal.", "r²SCAN puts Cu's and Ag's filled d levels too high, so such a compound's gap is typically 0.6 to 1.1 eV too narrow, and can close."], "caution": "Some of these results are doubtful; see the notes after them.", "structure": {"cell": {"a": 5.58, "c": 11.187}, "sites": [["Cu", "4d", 0, 0.5, 0.25], ["Zn", "2a", 0, 0, 0], ["Ge", "2b", 0, 0, 0.5], ["Se", "8i", 0.2451, 0.2451, 0.3709]], "relaxed_in": "r²SCAN", "starting_structure": "a calculated one from the Materials Project"}, "values": {"host_band_gap_eV": 0.8, "stable_charges": [0], "further_charges_may_be_stable": true, "transition_levels": [], "formation_energy_with_fermi_level_at_valence_band_top_eV": {"0": 1.71}, "formation_energy_with_fermi_level_in_mid_gap_eV": 1.71, "growth_for_these_energies": {"favours_the_defect": "most", "chemical_potentials_from_elements_at_0_K_eV": {"Se": -0.48}, "in_equilibrium_with": ["the phases into which the crystal would decompose, in its place", "elemental Ge", "solid ZnSe from the Materials Project", "solid Cu₅Ge₂Se₇ (structure by analogy)"]}}, "ground_state": {"method": "r²SCAN", "program": "our DFT code", "energy_above_hull_meV_per_atom": 8, "magnetic_order": "none"}, "notes_on_the_results": {"notes": ["Charges from +2 to 0 were calculated, in a supercell of 48 atoms whose images lie 10.4 Å apart. There, at one mean-value k-point, away from Γ, VASP relaxed six defect structures with PBEsol, and then, with r²SCAN, the best at each charge that the defect held. A relaxation stops, often at its first step in the second functional, once it is predicted to gain under 4 meV more in the first or 8 meV in the second, and that gain is counted. One that runs out of steps may have up to 50 meV left. The size correction (after Kumagai and Oba) uses a static permittivity of 12.8 to 13.3 by axis, from our DFT code's perturbation theory with r²SCAN. That functional gives this crystal a direct gap of only 0.09 eV, so the permittivity is a rough one, from a coarse k-mesh that avoids the points of high symmetry.", "Aligned by the mean electrostatic potential, HSE06's valence-band top lies 0.54 eV below r²SCAN's, and its conduction-band bottom 0.16 eV above r²SCAN's, whose gap is 0.10 eV with the supercell's settings. Unless it is said below, a deep level stays put while those edges move, so its depth changes by that edge's shift.", "With r²SCAN, VASP also relaxed the states that are stable or nearly so in a larger supercell, of 128 atoms whose images lie 15.8 Å apart, and corrected them likewise. That changed their energies by −0.03 eV at 0. The results include those changes, while the structures and any other state's energy are the first cell's. Counting from the valence-band top, the first cell alone gave no level in the gap.", "The defect is neutral at every Fermi level, with no level in the gap.", "At a charge of 0, its 2 nearest Cu (at first 2.39 Å away) move about 0.55 Å outwards, its nearest Ge (at first 2.41 Å away) moves about 0.5 Å inwards, and its nearest Zn (at first 2.48 Å away) moves about 0.6 Å outwards.", "These energies put the crystal 8 meV per atom above its competing phases of other formulas, which is within the functional's error, so it is taken as level with them, which narrows the chemical potentials' range or fixes them.", "No run was made at a negative charge, since the search stops where PBEsol shows no level of the defect's own for more electrons, so such a state isn't ruled out."]}, "run_times": {"this_property": ["Our DFT code, r²SCAN single point (8 atoms, 75 k-points): 7 s on 4 vCPUs (AMD EPYC).", "Our DFT code, HSE06 single point with band energies, 2 runs (8 atoms, 5×5×5 k-mesh): 74 s (bands at 2 k-points) and 80 s (bands at 3 k-points) on 16 vCPUs (AMD EPYC).", "Our DFT code, HSE06 single point (8 atoms, 5×5×5 k-mesh): 39 s on 16 vCPUs (AMD EPYC).", "Our DFT code, r²SCAN single point with band energies (8 atoms, 147 k-points, bands at 4 k-points): 9 s on 4 vCPUs (AMD EPYC).", "Our DFT code, r²SCAN DFPT permittivity and Born charges with their ground state (8 atoms, 75 k-points): 11 min on 4 vCPUs (AMD EPYC).", "Our DFT code, r²SCAN DFPT Γ-point phonons with their ground state (8 atoms, 75 k-points): 12 min on 16 vCPUs (AMD EPYC).", "pydefect, finite-size charge corrections, 3 runs: 2 to 3 s each on 4 vCPUs (Intel Xeon), summing to 8 s.", "Its runs, timed or not, include those on the perfect crystal, and any on an element, but not those behind its hull of competing phases."]}}